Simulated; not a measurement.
{"formula": "PdCuZn3", "space_group": "Pnma", "property": "optical response and colour of a metal", "method": {"name": "r²SCAN", "program": "dft", "known_error": "In our tests on 21 metals, its reflectance near 633 nm missed the measured one by 4 percentage points in the median, but by 19 to 28 in copper, TiN and AuAl₂, and in an earlier test by 38 in VN."}, "notes": ["The spectrum is that of independent particles, without local fields or spin–orbit coupling. The free electrons' damping isn't calculated, but taken as 0.1 eV. The transitions between bands are smeared by 0.1 eV, and their lifetimes, which would smooth peaks and dips, are left out.", "A reflectance is a flat surface's at normal incidence, and the colour is that of its mirror reflection in daylight. They and ε are means over polarisations. The film is free-standing and has that mean ε, and the sunlight is AM1.5G. The sphere is far smaller than the wavelength, and a value for a range is a mean over photon energy.", "r²SCAN puts the filled d bands of Cu too high, so any transitions from them begin too low, in a true metal by some tenths of an eV.", "The lowest plasmon is taken as the first energy at which ε₁ rises through zero with an ε₂ under 2, or under 5 if that zero is sharp. The strongest peak of energy loss can lie far higher. Over 8 eV ε₁ often grazes zero, so the plasmon can be many eV wide, and another zero could have counted. Its energy hasn't been tested against measurement."], "values": {"unscreened_plasma_energy_of_free_electrons_eV": 7.38, "least_unscreened_plasma_energy_over_polarisations_eV": 7.03, "polarisation_of_plasmon_and_onset": "none, as they are those of the mean ε", "lowest_plasmon_eV": 12.58, "interband_onset_eV": null, "reflectance_percent": {"450 nm": 48, "550 nm": 64, "633 nm": 83, "650 nm": 85}, "permittivity_at_633_nm": {"ε1": -14, "ε2": 5.7}, "interband_ε2": {"0.5 eV": 82, "0.75 eV": 28, "1 eV": 24, "1.25 eV": 14, "1.5 eV": 8.3, "2 eV": 4.8, "3 eV": 9.6, "5 eV": 6.1}, "plasmonic_quality_−ε1/ε2_at_633_nm": 2.5, "colour_CIELAB": {"L*": 85, "a*": 9, "b*": 17, "C*": 19}, "sunlight_absorbed_by_an_opaque_piece_percent": 22, "daylight_through_a_10_nm_film_percent": 47, "width_of_hyperbolic_range_eV": 0.0, "absorption_of_a_small_sphere_in_water_um2_per_um3": {"400 to 700 nm": 26, "700 to 1350 nm": 1.6}, "mean_interband_ε2_from_800_to_2500_nm": 25}, "structure": {"cell": {"a": 5.276, "b": 3.837, "c": 13.22}, "sites": [["Pd", "4c", 0.0764, 0.25, 0.1552], ["Cu", "4c", 0.1383, 0.25, 0.5461], ["Zn", "4c", 0.0772, 0.25, 0.3576], ["Zn", "4c", 0.141, 0.25, 0.9543], ["Zn", "4c", 0.1691, 0.25, 0.7458]], "relaxed_in": "r²SCAN", "starting_structure": "a calculated one from the Alexandria database"}, "ground_state": {"method": "r²SCAN", "program": "dft", "energy_above_hull_meV_per_atom": 15, "magnetic_order": "none"}, "notes_on_the_results": {"notes": ["The free electrons' plasma energy is 7.38 eV (7.4 along a, 7.7 along b and 7.0 along c). With the transitions between bands, the lowest plasmon lies at 12.58 eV, where the mean ε₁ rises through zero and ε₂, with the free electrons' part, is 1.6.", "Up to 8 eV, the mean ε₂ of the transitions between bands has a local peak of 9.7 at 3.1 eV. It is already over 1 at 0.3 eV, the lowest energy that is looked at, so no onset is given. A clear window, in which it stays under 1 just above the plasmon, is looked for only where the plasmon lies under 5 eV.", "At 633 nm, depending on the polarisation, it reflects 83% along a, 85% along b and 82% along c, a contrast of 2 points by the unrounded values.", "The absorption of a small sphere of it in water has no strong, clear peak between 0.5 and 5 eV, but rises to 86 μm² per μm³ by 5 eV. The sphere's plasmon needs ε₁ near −3.5 and a small ε₂."]}, "run_times": {"this_property": ["r²SCAN single point with independent-particle optics (20 atoms, 240 k-points, 120-point k-mesh for the optics, 256 bands, k·p interpolation between the k-points): 2.0 min on 16 vCPUs (Intel Xeon)."]}}